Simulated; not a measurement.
{"formula": "AlSb", "crystal": "AlSb", "space_group": "F-43m", "property": "how much a point defect lowers the lattice thermal conductivity", "of": {"defect": "O between the atoms", "charge": -2, "unpaired_electrons": 0, "masses_amu": {"O": 16.0}, "1e20_per_cm3_as_percent_of_the_atoms": 0.3}, "series": ["Defects between the atoms in AlSb, at a charge of −2, as scatterers of heat", "O between the atoms in AlSb, at each charge, as a scatterer of heat", "O between the atoms in different crystals, at a charge of −2, as a scatterer of heat"], "method": {"programs": "VASP 6.6.1 for the forces, phono3py 4.13 for three-phonon scattering and the Boltzmann equation, FourPhonon 1.3 for four-phonon scattering, and our own scripts for the sum over the three lowest branches, isotope scattering (by Tamura's formula), relaxations, force constants and T-matrix", "steps": ["The defect's spin and starting structure were taken from a separate search of ours in VASP, among several structures. By that search's energies in r²SCAN+rVV10, set against HSE06's band edges, this is its stable charge for Fermi levels from 0.66 to 1.76 eV above the valence-band top, in a gap of 1.76 eV.", "It was relaxed in r²SCAN in supercells of 64 and 216 sites, and from r²SCAN's structure in HSE06 and in PBEsol in 64, each at that method's own lattice constants, in a uniform background charge. Since one k-point can distort a defect in the small supercell, r²SCAN relaxed it there with 4 symmetric ones, and the force that one alone then leaves was taken out of the other two methods' relaxations. Its distances and stretching constants are given for the large supercell in r²SCAN, and for the small one in the other two.", "In each of those, force constants were calculated for the guest and its first neighbours, and for any far-moved or spin-bearing atoms and their neighbours, by moves of ±0.02 Å, with symmetry used for equivalent atoms. In r²SCAN's small supercell that was done for the nearest 17 atoms, out to about the second neighbours, and every method takes the outer ones' part from there. HSE06 and PBEsol take the change from the small supercell to the large one from r²SCAN. Further out, to about 12 Å, the change in the force constants comes from the defect's strain and the pure crystal's third-order constants.", "Each phonon's rate of scattering is the T-matrix's, which holds to all orders for one defect in an endless crystal (after Mingo and others, 2010). It's averaged over the defect's orientations, multiplied by the concentration, and added to the phonon's other rates. A rate that is given for a frequency is a weighted mean over the phonons within about 12% of it, each scaled to it as the fourth power (or within about 20% and as the square, for the pure crystal's). So near a sharp resonance it can be far from the rate at that very frequency. Mass and bonds interfere, so their separate parts don't add up to the whole. A resonance here is a frequency at which one scattering channel's phase shift rises through an odd multiple of π/2, where that channel scatters as strongly as it can. It may be sharp or very broad, and is counted only if the shift goes on by at least 0.1π before it falls back. The shifts are found with the crystal's spectrum smoothed over about 0.2% of its highest frequency, so a resonance that needs a sharper feature of that spectrum, such as a flat band's edge, isn't counted. In 200 tests on coarser grids of frequencies and wavevectors, 96% gave the same result within 3%. In the others the lowest resonance moved by up to 60%, or was found on only one grid.", "The pure crystal was relaxed in each method, at 0 K and with no thermal expansion. HSE06's was relaxed in r²SCAN with the hybrid's change in the forces and stress added, as found in a supercell of 64 atoms.", "Its harmonic force constants come from moving each atom by ±0.02 Å, in r²SCAN in a supercell of 216 atoms. HSE06's and PBEsol's are those, plus the method's own difference from r²SCAN in 64 atoms. Each supercell has one k-point, away from Γ, and a cutoff of 420 eV. The dipoles' long-range part has VASP's Born charges in PBEsol, and the electronic permittivity in r²SCAN from our DFT code. It's multiplied by 1.05 in HSE06 and 0.91 in PBEsol, as fitted to their distant force constants.", "Its third- and fourth-order constants were fitted to the forces in small, randomly shaken supercells, in r²SCAN and in PBEsol. HSE06 has no fit of its own. It takes r²SCAN's, with the third order multiplied by 1.04, the ratio of the two methods' cubic forces in one shaken supercell.", "The conductivity is the lattice's alone, with three-phonon, four-phonon and natural isotope scattering, and is a mean over directions unless one is named. Relaxation times were summed over a mesh of 29,791 wavevectors, except in the three lowest branches, which our own script summed over 6,000 distinct ones that crowd towards Γ. There the three- and four-phonon rates are interpolated, with the three-phonon ones near Γ calculated on meshes two and four times as fine. For longer waves than were calculated, both are taken to fall as the square of the frequency. What the full solution of the Boltzmann equation adds to the relaxation times' result was taken from a mesh of 9,261 wavevectors, and the tunnelling between branches was added."], "known_error": "This method missed our pass mark against measurements at 300 K. For 11 impurities that give few free carriers, r²SCAN's added thermal resistivity is typically off by a factor of 1.6, either way, where the mark was 1.5. The worst three are off by 2.5 to 3, and the conductivity itself typically by 22%. Of 21 pairs of their samples that differ clearly, 15 are in the right order. A twelfth impurity gave no result. No interstitial is in that check. It's much worse for dopants that give free carriers. For five in Si, 3C-SiC and GaN, the measured added resistivity is typically four times r²SCAN's, and can be far more, probably because the carriers' own scattering is left out. So these values aren't those of a crystal with that many free carriers. The change in the force constants is cut off beyond the nearest atoms, in every method alike. Against r²SCAN's own forces for a frozen sound wave, on ten dopants, that put the bonds' part of the scattering off by about 10% in the middle of the acoustic band, and by a typical factor of 1.5 (2.7 at worst) at the lowest frequencies tested, either way. Against published calculations of 12 defects, r²SCAN's added resistivity is within 40% for nine. For three shallow dopants it's about two to four times smaller than theirs, which we haven't explained."}, "results": {"r²SCAN": {"mean_conductivity_at_300_K_without_free_carriers_W_per_m_K": {"pure": 62.6, "1e17 per cm³": 62.2, "1e18 per cm³": 59.0, "1e19 per cm³": 42.5, "1e20 per cm³": 18.1, "1e21 per cm³": 6.27}, "defects_per_cm3_that_lower_it_by": {"a tenth": 1.9e+18, "half": 2.7e+19}, "with_1e20_defects_per_cm3": {"fall_at_300_K_percent": 71, "added_thermal_resistivity_at_300_K_m_K_per_kW": 39, "conductivity_at_300_K_with_part_of_the_scattering_W_per_m_K": {"the change of the bonds alone, as if the guest had no mass": 18.4}, "other_conductivities_W_per_m_K": {"at 200 K": {"pure": 104, "with_defects": 24.0}, "at 400 K": {"pure": 42.9, "with_defects": 14.9}, "at 600 K": {"pure": 25.1, "with_defects": 11.2}, "with boundaries that limit free paths to 20 nm, at 300 K": {"pure": 6.33, "with_defects": 3.51}, "with boundaries that limit free paths to 100 nm, at 300 K": {"pure": 17.9, "with_defects": 6.24}, "with boundaries that limit free paths to 1000 nm, at 300 K": {"pure": 42.6, "with_defects": 10.8}}, "below_which_half_of_the_heat_is_carried_by_relaxation_times_at_300_K": {"frequency_THz": {"pure": 1.9}, "free_path_nm": {"pure": 350}}, "mean_scattering_rates_of_phonons_at_300_K_per_ns": {"0.5 THz": {"by_the_defects": 0.21, "by_their_bonds_alone": 0.2, "in_the_pure_crystal": 1.5}, "1 THz": {"by_the_defects": 3.9, "by_their_bonds_alone": 3.8, "in_the_pure_crystal": 2.8}, "1.5 THz": {"by_the_defects": 40, "by_their_bonds_alone": 35, "in_the_pure_crystal": 8.6}, "2 THz": {"by_the_defects": 95, "by_their_bonds_alone": 92, "in_the_pure_crystal": 19}, "3 THz": {"by_the_defects": 130, "by_their_bonds_alone": 120, "in_the_pure_crystal": 14}}}, "lowest_resonance": {"frequency_THz": 3.0}, "the_guest's_neighbours": [{"to": "3 Al", "distance_Å": 1.85, "stretching_constant_eV_per_Å2": 7.9}, {"to": "3 Sb", "distance_Å": 3.09, "stretching_constant_eV_per_Å2": 2.3}, {"to": "1 Al", "distance_Å": 3.28, "stretching_constant_eV_per_Å2": -0.4}, {"to": "3 Sb", "distance_Å": 3.41, "stretching_constant_eV_per_Å2": 0.9}], "principal_stiffnesses_against_moving_that_atom_alone_eV_per_Å2": {"O": [4.7, 17.4, 17.4]}}, "PBEsol": {"mean_conductivity_at_300_K_without_free_carriers_W_per_m_K": {"pure": 40.7, "1e17 per cm³": 40.6, "1e18 per cm³": 39.5, "1e19 per cm³": 32.6, "1e20 per cm³": 16.5, "1e21 per cm³": 6.19}, "defects_per_cm3_that_lower_it_by": {"a tenth": 4.1e+18, "half": 5.7e+19}, "with_1e20_defects_per_cm3": {"fall_at_300_K_percent": 60, "added_thermal_resistivity_at_300_K_m_K_per_kW": 36, "conductivity_at_300_K_with_part_of_the_scattering_W_per_m_K": {"the change of the bonds alone, as if the guest had no mass": 16.7}, "other_conductivities_W_per_m_K": {"at 200 K": {"pure": 68.7, "with_defects": 22.4}, "at 400 K": {"pure": 28.0, "with_defects": 13.2}, "at 600 K": {"pure": 16.6, "with_defects": 9.57}, "with boundaries that limit free paths to 20 nm, at 300 K": {"pure": 5.02, "with_defects": 2.98}, "with boundaries that limit free paths to 100 nm, at 300 K": {"pure": 12.2, "with_defects": 5.23}, "with boundaries that limit free paths to 1000 nm, at 300 K": {"pure": 25.9, "with_defects": 9.52}}, "below_which_half_of_the_heat_is_carried_by_relaxation_times_at_300_K": {"frequency_THz": {"pure": 1.3}, "free_path_nm": {"pure": 400}}, "mean_scattering_rates_of_phonons_at_300_K_per_ns": {"0.5 THz": {"by_the_defects": 0.18, "by_their_bonds_alone": 0.18, "in_the_pure_crystal": 1.7}, "1 THz": {"by_the_defects": 4.0, "by_their_bonds_alone": 3.8, "in_the_pure_crystal": 3.1}, "1.5 THz": {"by_the_defects": 71, "by_their_bonds_alone": 67, "in_the_pure_crystal": 17}, "2 THz": {"by_the_defects": 110, "by_their_bonds_alone": 100, "in_the_pure_crystal": 35}, "3 THz": {"by_the_defects": 150, "by_their_bonds_alone": 150, "in_the_pure_crystal": 35}}}, "lowest_resonance": {"frequency_THz": 2.8}, "the_guest's_neighbours": [{"to": "3 Al", "distance_Å": 1.86, "stretching_constant_eV_per_Å2": 7.3}, {"to": "3 Sb", "distance_Å": 3.09, "stretching_constant_eV_per_Å2": 2.0}, {"to": "1 Al", "distance_Å": 3.3, "stretching_constant_eV_per_Å2": -0.4}, {"to": "3 Sb", "distance_Å": 3.39, "stretching_constant_eV_per_Å2": 0.9}], "principal_stiffnesses_against_moving_that_atom_alone_eV_per_Å2": {"O": [4.0, 16.0, 16.0]}}}, "structure": {"host": {"cell_in_Å": {"r²SCAN": {"a": 6.184}, "PBEsol": {"a": 6.169}}, "sites_in_r²SCAN": [["Al", "4a", 0.0, 0.0, 0.0], ["Sb", "4c", 0.25, 0.25, 0.25]], "starting_structure": "a measured one from the Crystallography Open Database"}, "the_guest's_place_in_r²SCAN_as_fractions_of_the_cell": [0.205, 0.296, 0.795], "nearby_atoms_in_r²SCAN_in_Å_from_the_guest_with_x_along_a_and_y_in_the_plane_of_a_and_b": [["O", 0.0, 0.0, 0.0], ["Al", -0.91, -1.32, 0.91], ["Al", 1.32, 0.91, 0.91], ["Al", -0.91, 0.91, -1.32], ["Sb", 0.3, -0.3, 3.06], ["Sb", -3.06, -0.3, -0.3], ["Sb", 0.3, 3.06, -0.31], ["Al", 1.9, -1.89, -1.89], ["Sb", 0.32, -3.38, -0.31], ["Sb", 3.38, -0.31, -0.31], ["Sb", 0.32, -0.31, -3.38], ["Al", -4.43, 1.28, 1.28], ["Al", -1.28, 4.43, 1.28], ["Al", -1.29, 1.28, 4.43]]}, "notes": {"on all the methods": ["These values are for this defect alone, spread at random, with no clusters or precipitates. The higher concentrations may be far more than the crystal can dissolve.", "A charged defect comes with free carriers or with other defects that balance its charge, and their own scattering is left out, as is any heat that carriers conduct. For a shallow dopant, the free carriers can scatter more than the dopant does.", "The charge's pull on the ions is included only within the supercell. In 16 tests in r²SCAN, carrying it on to 11 Å by Coulomb's law typically raised the added resistivity by about 10% (from −4 to +21%), so it's probably a little low here, unless other charges screen that pull. The rates at the lowest frequencies typically rose by half, and at most nearly threefold, while some others fell. In 56 more tests it moved the lowest resonance by over 10% in about a tenth, and at most by a factor of two.", "Spin–orbit coupling is left out.", "In r²SCAN, the added resistivity at 1e20 per cm³ changes by 1.2% without the finest mesh of wavevectors, by relaxation times, and by 0.17% if the second neighbours' own force constants come from the strain alone.", "The pure crystal's own force constants and scattering rates were calculated once beforehand, in 218 core-hours, which the runs below leave out.", "VASP prints its BRMIX warning once in a charged cell's first, rough run, since that starts from neutral atoms' density. That one is harmless."], "on PBEsol": ["Left free, it lost some of the symmetry of r²SCAN's structure in the small supercell, but gained under 1 meV by that. The single k-point lacks that symmetry too and is the likely cause, so it was relaxed again with the symmetry held, and that is the structure used."]}, "run_times": ["r²SCAN relaxation in VASP, 5 runs (65 to 217 atoms): 606 to 2,217 s each on 32 vCPUs (AMD EPYC, Intel Xeon).", "r²SCAN relaxation in VASP (65 atoms): 101 s on 16 vCPUs (AMD EPYC).", "r²SCAN force constants in VASP (65 atoms): 1,445 s on 16 vCPUs (Intel Xeon).", "the change in the force constants, and the supercell's stability, 4 runs: 1 to 2 s each on 4 vCPUs (AMD EPYC, Intel Xeon).", "r²SCAN force constants in VASP, 6 runs (217 atoms): 1,556 to 3,333 s each on 32 vCPUs (AMD EPYC, Intel Xeon).", "the T-matrix, and the Boltzmann equation in phono3py, 3 runs: 297 to 390 s each on 16 vCPUs (AMD EPYC, Intel Xeon).", "the scattering's phase shifts, for any resonances, 3 runs: 61 to 80 s each on 16 vCPUs (AMD EPYC).", "HSE06 relaxation in VASP (65 atoms): 916 s on 16 vCPUs (AMD EPYC).", "HSE06 force constants in VASP, 2 runs (65 atoms): 1,758 to 1,971 s each on 16 vCPUs (AMD EPYC, Intel Xeon).", "PBEsol relaxation in VASP, 2 runs (65 atoms): 163 to 173 s each on 16 vCPUs (AMD EPYC, Intel Xeon).", "PBEsol force constants in VASP (65 atoms): 860 s on 16 vCPUs (Intel Xeon)."]}